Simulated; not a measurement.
{"formula": "SrCo2Ga9", "space_group": "P6/mmm", "property": "relaxed structure and formation energy", "method": {"name": "r²SCAN", "program": "dft", "known_error": "On alloys and other crystals with few anions or none in our tests, it missed measured formation enthalpies by 0.05 eV per atom and volumes by 1.5% on average. Its competing phases and elements may have used any of our builds. Put on one zero, their energies agreed within 0.13 meV per atom in nine of ten, but about one magnetic run in fifty ended in another state."}, "notes": ["A learned potential took the relaxation's first steps, and DFT finished it. No distortion of lower symmetry was looked for, except any that an order of spins or orbitals brings, so the crystal may be unstable against one.", "The hull is built from a list of measured and predicted phases of these elements, in the same method. Most of those were relaxed by a learned potential and then loosely by DFT, which in a few left the potential's cell as it was.", "In our tests the cohesive energies of 22 transition metals missed by 0.4 eV per atom on average, and a compound carries its elements' errors in proportion.", "The states at the Fermi level are averaged over about 0.1 eV.", "A label such as Ga1 counts that element's sites, in the structure's order.", "Our list of phases has no other structure of this formula, so none was compared.", "r²SCAN puts the magnetic metals Cr, Fe and Co too low in energy beside many of their compounds, so one that has been made can seem unstable, most of all where that element is among its competing phases. In our tests, the formation energies of CoSb, Co₂P, Zr₂Co, HfCo₂, FeGe, FeSi and Cr₃Si lay about 0.1 to 0.2 eV per atom above measured ones, but those of Pt's alloys with Cr or Fe (CrPt₃, FePt, FePt₃ and Fe₃Pt) lay about as far below."], "values": {"formation_energy_eV_per_atom": -0.309, "energy_above_hull_meV_per_atom": 4, "cohesive_energy_eV_per_atom": 3.38, "band_gap_eV": 0.0, "states_at_fermi_level_per_eV_per_atom": 0.13, "unenhanced_sommerfeld_coefficient_mJ_per_K2_per_mol_of_atoms": 0.31, "density_g_per_cm3": 6.75, "volume_Å3_per_atom": 17.08, "magnetic_order": "none", "dimensions_of_bonding": 3, "is_polar": false, "nearest_neighbours_Å": {"Co–Ga": 2.26, "Sr–Ga": 3.44}, "neighbours": {"Sr": "12 Ga at 3.44 Å and 2 Sr at 3.87 Å", "Co": "9 Ga (3 at 2.26 and 6 at 2.56 Å)", "Ga1": "2 Co at 2.26 Å (180° apart) and 8 Ga at 2.80 Å", "Ga2": "2 Co at 2.56 Å, 8 Ga (4 at 2.80, 2 at 2.84 and 2 at 2.90 Å) and 2 Sr at 3.44 Å"}, "shortest_distances_of_other_pairs_Å": {"Co–Co": 3.87}, "lowest_mixture_of_other_formulas": [{"formula": "SrGa4", "space_group": "I4/mmm", "share_of_atoms": 0.417, "formation_energy_eV_per_atom": -0.479, "structure_is_from": "the Materials Project"}, {"formula": "CoGa3", "space_group": "P4_2/mnm", "share_of_atoms": 0.333, "formation_energy_eV_per_atom": -0.187, "structure_is_from": "the Materials Project"}, {"formula": "CoGa2", "space_group": "P4/mmm", "share_of_atoms": 0.25, "formation_energy_eV_per_atom": -0.204, "structure_is_by_analogy": true}], "energy_above_that_mixture_meV_per_atom": 4}, "structure": {"cell": {"a": 7.817, "c": 3.873}, "sites": [["Sr", "1a", 0, 0, 0], ["Co", "2c", "1/3", "2/3", 0], ["Ga", "3f", 0.5, 0, 0], ["Ga", "6m", 0.2098, 0.4196, 0.5]], "relaxed_in": "r²SCAN", "before_relaxation": {"source": "a calculated one, made by putting other elements into a structure from the Materials Project or the Crystallography Open Database and relaxing it with the learned potential PET-OMat", "space_group": "P6/mmm", "cell": {"a": 7.919, "c": 3.926}, "sites": [["Sr", "1a", 0, 0, 0], ["Co", "2c", "1/3", "2/3", 0], ["Ga", "3f", 0.5, 0, 0], ["Ga", "6m", 0.2086, 0.4172, 0.5]]}}, "notes_on_the_results": {"notes": ["The formation energy is relative to fcc Sr (ferromagnetic in r²SCAN, unlike the real metal; the moments lower that metal by about 8 meV per Sr atom), ferromagnetic fcc Co (lower in r²SCAN than its usual form) and α-Ga.", "The relaxed crystal is itself among the listed phases, one built by analogy with a form of SrCo₂Al₉.", "No lower state came from starting with parallel spins."]}, "run_times": {"relaxation_and_ground_state": ["The learned potential PET-OMat, first guess at the structure, which DFT may not use (12 atoms): 8 s on 4 vCPUs (AMD EPYC).", "r²SCAN single point, 5 runs (12 atoms): from 9 s (225 k-points, light settings) to 18 s (637 k-points) on 4 vCPUs (AMD EPYC), summing to 70 s.", "r²SCAN relaxation (12 atoms, 250 k-points, 5 steps): 8 s on 16 vCPUs (AMD EPYC).", "r²SCAN single point with band energies (12 atoms, 250 k-points, bands at 128 k-points): 12 s on 16 vCPUs (AMD EPYC).", "Together these used 11 vCPU-minutes."]}}